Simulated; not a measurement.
{"property": "formation energy and charge levels of a defect in a 2D semiconductor or insulator", "host": "monolayer SnS₂ (1T)", "formula": "SnS2", "defect": "Si on a site of Sn beside a vacancy on a site of S", "symbol": "Si_Sn–v_S", "series": ["Atoms on a site of Sn, beside a vacancy on a site of S, in monolayer SnS₂, with what is put in changing", "Monolayers with Si on the site of a cation beside a vacancy on the site of an anion, with the host changing"], "method": "Plane-wave PAW DFT in our DFT code, on a free-standing monolayer that repeats only in its plane, with no symmetry and no vibrations. r²SCAN+rVV10 made 75 rough relaxations in a cell of 36 sites at one k-point, from different sites, remade bonds, random moves and net spins, and from the lowest neutral shapes among 120 relaxations in a learned potential. The search had no starts from the learned potential PET-MAD. In 3,051 other cases its starts gave a neutral form over 0.1 eV (4% of a typical gap) below the other first starts' in 1.0%, and such a form of another defect in 2.4%. That test covered only neutral states. r²SCAN+rVV10 relaxed the lowest few at each charge in the main cell of 108 sites at Γ, and HSE06, which has no dispersion here, relaxed the lowest few of those, and each charge's shape at the next. r²SCAN+rVV10 also tried HSE06's lowest. rev-vdW-DF2 relaxed only r²SCAN+rVV10's lowest, or failing that HSE06's. Each of these three functionals has its own lattice, which is held. Forces were brought under 0.025 eV/Å. The charges from −2 to +2 were tried. The screened hybrid is a single point on HSE06's structure. It is r²SCAN with a share of exact exchange that follows the sheet's calculated screening, from 13% at short range to 100% at long range. Spin–orbit coupling is only in the values that name it, which are single points with any moment along the normal. Each listed charge's lowest state in the main cell was tested by our DFT code's search for lower electronic states. A charged cell is corrected to a lone defect by our own form of the dielectric-slab correction (after Komsa and others, Phys. Rev. X 4, 031044), with r²SCAN+rVV10's static polarisabilities and the far atoms' potentials. The large cell has 192 sites.", "lab_check_and_known_error": "This kind missed its lab check for levels, sites and ionisation energies, and passed it for the type of doping. The levels were measured by tunnelling in Mo and W dichalcogenides on substrates, while these sheets are free, and are themselves uncertain by 0.1 to 0.35 eV. With spin–orbit shifts added, HSE06's one-electron levels missed 21 measured depths by 0.30 eV on average (14% of the gap, against a mark of 10%), mostly by being shallower, and ordered 87% of clearly different pairs rightly. Its charge transition levels missed 12 by 0.29 eV (15%), the screened hybrid's by 0.27 (14%), and both ordered only 55% rightly. HSE06 had the measured type of doping in 24 of 26 cases, and the site, shape or spin in 10 of 14, some of them measured on thicker crystals, and two hosts' ionisation energies missed by 3% on average. Before doubtful measurements were set aside those were 25 of 29, 10 of 15 and, for three hosts, 6%. No formation energy was checked against a measurement. In r²SCAN+rVV10, and mostly in Mo and W dichalcogenides, a cell about twice as large moved formation energies and levels by 0.02 eV on average (under 1% of the mean energy or gap), though a shallow carrier's can move by 0.2. In that functional VASP repeated 49 formation energies to 0.02 eV on average (0.7% of their mean size), and 99 levels to under 0.01 eV (0.3% of the gap). In 59 cases from across this kind, a search with three times the starts found an HSE06 state that was over 0.1 eV lower (4% of a typical gap) at 10 of 195 charges, by up to 0.85 eV, though at none in a Mo or W dichalcogenide.", "definitions": "A defect counts as named while its guests stay near their sites and no other atom leaves its own by most of a bond. Other defects of the same atoms, such as swaps, weren't searched in full. Charge transition levels are thermodynamic, between the lowest shapes and spins found at each charge, and include the weakly screened energy of charging a sheet in vacuum. Of the band gaps, only the screened hybrid's and G₀W₀'s have that energy too, so a level just beyond another method's edge (a negative depth) can be inside a free sheet's gap. The screened hybrid's depths can be a few tenths of an eV too large, as its gap is mostly wider than G₀W₀'s and lacks spin–orbit coupling. A substrate or a dielectric would narrow the gap, and make donors and acceptors shallower. A carrier spreads over the cell if its mean weight on the outer half of the atoms is over 60% of that on all. A charge that is only such a carrier isn't counted, and a method that doesn't hold a charge has no value for its levels. A defect that is positive at mid-gap acts as a donor, and one that is negative as an acceptor, while a neutral one may still be a deep trap. There two charges are given where a level lies within 0.1 eV, and a neutral defect's spread carrier counts as given up. The screening length is 2π times the in-plane polarisability. One-electron levels are Kohn–Sham eigenvalues above that method's valence band, aligned by the far atoms with no charge correction. They're among the ten bands on either side of the last filled one, less those that spread over the cell. Without spin or spin–orbit coupling each holds two electrons. HSE06's solid reservoirs have r²SCAN+rVV10's cells, which are scaled to its own minimum unless they hold layers, chains or molecules. In a limit that is rich in one of the host's elements, the monolayer sets the other's, and no further compound is considered. A method in which the monolayer is unstable against its elements has no such limits. Heights count from the bent sheet, and nearest atoms are in Å from the defect's middle, with z along the normal. Moments are Hirshfeld's. A small v is a vacancy.", "notes": ["In the screened hybrid the charge -2 is stable over less than 0.15 eV, which is within the method's error."], "host_values": {"lattice_constants_Å": {"HSE06": [3.66], "r²SCAN+rVV10": [3.655], "rev-vdW-DF2": [3.683]}, "bonds_in_HSE06_Å": {"Sn–S": [2.56]}, "band_gap_eV": {"HSE06": 2.52, "screened hybrid": 3.58, "r²SCAN+rVV10": 1.95, "rev-vdW-DF2": 1.48, "r²SCAN+rVV10 with spin–orbit coupling": 1.96, "G₀W₀ from r²SCAN, on HSE06's structure": 3.38}, "valence_band_from_the_vacuum_eV": {"HSE06": -7.44, "screened hybrid": -8.03, "r²SCAN+rVV10": -7.11, "rev-vdW-DF2": -6.95, "r²SCAN+rVV10 with spin–orbit coupling": -7.11}, "static_screening_length_in_r²SCAN+rVV10_Å": 46.2, "carriers_trapped_by_the_perfect_sheet": {"about": "In the same cells and methods, the sheet with no defect was searched for a pair of holes or of electrons that traps itself, from joined atoms and broken bonds, and in HSE06 for a single carrier, from a few distortions. A positive depth means that they are lower trapped than in the band, and a negative one that the state is metastable. No barrier to trapping was calculated, and none of this was checked against a measurement.", "states": [{"carriers": "two holes", "structure_in_HSE06": "Of the host's atoms, these have drawn together: S–S from 3.66 to 2.11 Å. Of the host's atoms, these have drawn apart: S–Sn from 2.56 to 3.73 Å and S–Sn from 2.56 to 3.74 Å. The sheet bends by 0.2 Å across the cell.", "transition": "(+2/0)", "above_the_valence_band_eV": {"HSE06": 0.08, "screened hybrid": 0.51, "r²SCAN+rVV10": -0.37}}]}, "formation_energy_eV_per_formula_unit": {"HSE06": -1.36, "r²SCAN+rVV10": -1.38, "rev-vdW-DF2": -1.11}}, "formation_energy_when_neutral_eV": {"from diamond-structure Si, α-Sn and α-S": {"HSE06": 1.43, "r²SCAN+rVV10": 1.77, "rev-vdW-DF2": 1.17, "r²SCAN+rVV10 in the large cell": 1.8}, "on the two limits": "They are lower bounds, since a guest's own compounds with the host's elements may form first, which can raise them by several eV.", "Sn-rich, with Si from diamond-structure Si": {"HSE06": 0.75, "r²SCAN+rVV10": 1.08, "rev-vdW-DF2": 0.61}, "S-rich, with Si from diamond-structure Si": {"HSE06": 0.07, "r²SCAN+rVV10": 0.39, "rev-vdW-DF2": 0.06}}, "energy_to_part_it_into_its_two_neutral_defects_eV": {"HSE06": 0.38, "r²SCAN+rVV10": 0.38, "rev-vdW-DF2": 0.32}, "charge_with_the_Fermi_level_at_mid_gap": {"HSE06": "+1 or 0", "screened hybrid": "+1 or 0", "r²SCAN+rVV10": "+1 or 0", "rev-vdW-DF2": "+1 or 0"}, "charges_stable_within_the_gap": {"HSE06": [2, 1, 0], "screened hybrid": [2, 1, 0, -1, -2]}, "charge_transition_levels": [{"transition": "(+2/+1)", "from_the_vacuum_eV": {"HSE06": -6.35, "screened hybrid": -6.46, "r²SCAN+rVV10": -6.47, "rev-vdW-DF2": -6.6, "r²SCAN+rVV10 with spin–orbit coupling": -6.47, "r²SCAN+rVV10 in the large cell": -6.48}, "above_the_valence_band_eV": {"HSE06": 1.09, "screened hybrid": 1.56, "r²SCAN+rVV10": 0.64, "rev-vdW-DF2": 0.34, "r²SCAN+rVV10 with spin–orbit coupling": 0.64, "r²SCAN+rVV10 in the large cell": 0.63}, "below_the_conduction_band_eV": {"HSE06": 1.43, "screened hybrid": 2.02, "r²SCAN+rVV10": 1.31, "rev-vdW-DF2": 1.14, "r²SCAN+rVV10 with spin–orbit coupling": 1.31, "r²SCAN+rVV10 in the large cell": 1.32}}, {"transition": "(+1/0)", "from_the_vacuum_eV": {"HSE06": -6.13, "screened hybrid": -6.17, "r²SCAN+rVV10": -6.1, "rev-vdW-DF2": -6.28, "r²SCAN+rVV10 with spin–orbit coupling": -6.1, "r²SCAN+rVV10 in the large cell": -6.1}, "above_the_valence_band_eV": {"HSE06": 1.31, "screened hybrid": 1.85, "r²SCAN+rVV10": 1.01, "rev-vdW-DF2": 0.67, "r²SCAN+rVV10 with spin–orbit coupling": 1.01, "r²SCAN+rVV10 in the large cell": 1.02}, "below_the_conduction_band_eV": {"HSE06": 1.22, "screened hybrid": 1.73, "r²SCAN+rVV10": 0.94, "rev-vdW-DF2": 0.81, "r²SCAN+rVV10 with spin–orbit coupling": 0.94, "r²SCAN+rVV10 in the large cell": 0.94}}, {"transition": "(0/-1)", "from_the_vacuum_eV": {"HSE06": -4.92, "screened hybrid": -4.99, "r²SCAN+rVV10": -5.02, "rev-vdW-DF2": -5.24, "r²SCAN+rVV10 with spin–orbit coupling": -5.01, "r²SCAN+rVV10 in the large cell": -5.0}, "above_the_valence_band_eV": {"HSE06": 2.53, "screened hybrid": 3.03, "r²SCAN+rVV10": 2.09, "rev-vdW-DF2": 1.71, "r²SCAN+rVV10 with spin–orbit coupling": 2.1, "r²SCAN+rVV10 in the large cell": 2.12}, "below_the_conduction_band_eV": {"HSE06": 0.0, "screened hybrid": 0.55, "r²SCAN+rVV10": -0.14, "rev-vdW-DF2": -0.22, "r²SCAN+rVV10 with spin–orbit coupling": -0.14, "r²SCAN+rVV10 in the large cell": -0.16}}, {"transition": "(-1/-2)", "from_the_vacuum_eV": {"HSE06": -4.55, "screened hybrid": -4.55, "r²SCAN+rVV10": -4.52, "rev-vdW-DF2": -4.76, "r²SCAN+rVV10 with spin–orbit coupling": -4.52, "r²SCAN+rVV10 in the large cell": -4.51}, "above_the_valence_band_eV": {"HSE06": 2.89, "screened hybrid": 3.48, "r²SCAN+rVV10": 2.59, "rev-vdW-DF2": 2.19, "r²SCAN+rVV10 with spin–orbit coupling": 2.59, "r²SCAN+rVV10 in the large cell": 2.6}, "below_the_conduction_band_eV": {"HSE06": -0.37, "screened hybrid": 0.11, "r²SCAN+rVV10": -0.64, "rev-vdW-DF2": -0.71, "r²SCAN+rVV10 with spin–orbit coupling": -0.63, "r²SCAN+rVV10 in the large cell": -0.65}}], "agreement_of_the_methods": "HSE06, r²SCAN+rVV10 and rev-vdW-DF2 agree on the sign of the formation energy from the elements, and span 0.60 eV, or 34% of the largest. HSE06, screened hybrid, r²SCAN+rVV10 and rev-vdW-DF2 agree on its charge at mid-gap, though a level lies close to there. From the vacuum, the 4 functionals' (+2/+1) levels span 0.25 eV, or 10% of HSE06's gap. From the vacuum, the 4 functionals' (+1/0) levels span 0.18 eV, or 7% of HSE06's gap. From the vacuum, the 4 functionals' (0/-1) levels span 0.32 eV, or 13% of HSE06's gap. From the vacuum, the 4 functionals' (-1/-2) levels span 0.24 eV, or 10% of HSE06's gap.", "states": [{"charge": 2, "method": "HSE06", "net_spin_μB": 0, "structure": "One Si lies 0.17 Å along the normal and 0.34 Å sideways from a site of Sn, with 5 S at 2.17, 2.28 (×2) and 2.32 (×2) Å. Around a taken site of Sn, S–S has closed from 3.66 to 3.14 Å and S–S has closed from 3.66 to 3.17 Å. A site of S is empty, and around it Sn–Sn is 4.01 Å, against 3.66 Å in the perfect sheet. The two sites are 2.57 Å apart.", "Bader_charges_e": ["Si +2.50"], "one_electron_levels_in_the_gap_eV": {"HSE06": ["2.31: empty, 65% on S, 34% on Sn"], "r²SCAN+rVV10 with spin–orbit coupling": ["1.72 (×2): empty"]}, "charge_correction_eV": 2.36, "nearest_atoms": ["Si 0.00 -1.23 -0.21", "S 0.00 -2.93 -1.55", "S 1.57 0.10 -1.29", "S -1.57 0.10 -1.29", "S 1.58 -1.85 1.31", "S -1.59 -1.86 1.31", "Sn -2.00 2.38 -0.24", "Sn 2.01 2.38 -0.25", "Sn 1.84 -4.09 -0.04", "Sn -1.84 -4.09 -0.05", "S -3.56 1.26 1.38", "S 3.56 1.26 1.38", "S 0.00 3.28 -1.47", "S -1.81 4.30 1.36", "S 1.82 4.31 1.35", "Sn 3.62 -0.90 0.02", "Sn -3.62 -0.90 0.02"], "next_states_found": [{"higher_by_eV": {"HSE06": 0.12}, "net_spin_μB": 0, "structure": "One Si lies 0.66 Å along the normal and 0.43 Å sideways from a site of Sn, with 4 S at 2.12 and 2.16 (×3) Å. From it, that site's other neighbours are 1 S at 3.52 Å. A site of S is empty, and around it Sn–Sn is 4.02 Å, against 3.66 Å in the perfect sheet. The two sites are 2.56 Å apart. The sheet bends by 0.3 Å across the cell."}]}, {"charge": 1, "method": "HSE06", "net_spin_μB": 1, "structure": "One Si lies 0.23 Å along the normal and 0.36 Å sideways from a site of Sn, with 5 S at 2.17, 2.23, 2.28, 2.31 and 2.38 Å. Around a taken site of Sn, S–S has closed from 3.66 to 3.15 Å (×2). A site of S is empty, and around it Sn–Sn is 3.83 Å, against 3.66 Å in the perfect sheet. The two sites are 2.57 Å apart. The sheet bends by 0.2 Å across the cell.", "largest_moments_μB": ["Sn 0.33", "S 0.16", "S 0.14", "S 0.13", "S 0.12"], "Bader_charges_e": ["Si +2.51"], "one_electron_levels_in_the_gap_eV": {"HSE06": ["1.25: up, filled, 63% on S, 36% on Sn", "2.24: down, empty, 63% on S, 36% on Sn"], "r²SCAN+rVV10 with spin–orbit coupling": ["1.12: filled", "1.69: empty"]}, "charge_correction_eV": 0.6, "nearest_atoms": ["Si 0.03 -1.24 -0.27", "S -0.02 -2.97 -1.58", "S -1.58 -1.81 1.23", "S 1.56 0.03 -1.27", "S -1.58 0.11 -1.39", "S 1.56 -1.92 1.31", "Sn 1.80 2.32 0.21", "Sn -1.99 2.41 -0.34", "Sn 1.83 -4.10 -0.05", "Sn -1.84 -4.08 -0.09", "S -3.56 1.28 1.28", "Sn -3.60 -0.87 -0.09", "Sn 3.58 -0.89 0.06", "S -1.88 4.32 1.35", "S -0.01 3.38 -1.47", "S 3.67 1.15 1.59", "S 1.76 4.53 1.58"], "next_states_found": [{"higher_by_eV": {"HSE06": 0.03}, "net_spin_μB": 1, "structure": "One Si lies 0.72 Å along the normal and 0.47 Å sideways from a site of Sn, with 4 S at 2.13 (×2) and 2.17 (×2) Å. From it, that site's other neighbours are 1 S at 3.53 Å. A site of S is empty, and around it Sn–Sn is 3.80 Å, against 3.66 Å in the perfect sheet. The two sites are 2.56 Å apart. The sheet bends by 0.2 Å across the cell."}, {"higher_by_eV": {"HSE06": 0.22}, "net_spin_μB": 1, "structure": "One Si lies 0.19 Å along the normal and 0.34 Å sideways from a site of Sn, with 5 S at 2.17, 2.27 (×2) and 2.30 (×2) Å. Around a taken site of Sn, S–S has closed from 3.66 to 3.10 Å and S–S has closed from 3.66 to 3.13 Å. A site of S is empty, and around it Sn–Sn is 3.96 Å, against 3.66 Å in the perfect sheet. The two sites are 2.56 Å apart."}]}, {"charge": 0, "method": "HSE06", "net_spin_μB": 0, "structure": "One Si lies 0.77 Å along the normal and 0.49 Å sideways from a site of Sn, with 4 S at 2.10, 2.15 and 2.18 (×2) Å. From it, that site's other neighbours are 1 S at 3.56 Å. A site of S is empty, and around it Sn–Sn is 3.63 Å, against 3.66 Å in the perfect sheet. The two sites are 2.56 Å apart. Of the host's atoms, these have drawn apart: S–Sn from 2.56 to 3.12 Å.", "Bader_charges_e": ["Si +2.64"], "one_electron_levels_in_the_gap_eV": {"HSE06": ["0.23: filled, 93% on S, 6% on Sn", "0.93: filled, 66% on S, 33% on Sn"], "r²SCAN+rVV10 with spin–orbit coupling": ["0.33 (×2): filled", "0.88 (×2): filled"]}, "nearest_atoms": ["Si 0.22 -1.15 -0.81", "S 1.24 -1.73 1.04", "S -1.63 -0.06 -1.15", "S 1.71 -0.06 -1.82", "S -0.26 -3.08 -1.63", "Sn 1.47 2.13 0.38", "S -2.14 -2.16 1.66", "Sn -2.08 2.36 -0.29", "Sn 3.46 -0.91 -0.15", "Sn 1.59 -4.13 -0.14", "S -3.67 1.23 1.36", "Sn -3.80 -1.06 0.25", "S -2.05 4.26 1.38", "Sn -2.11 -4.10 0.17", "S -0.29 3.39 -1.57", "S 1.57 4.50 1.58", "S 3.45 -3.09 -1.51", "S 3.62 0.98 1.52"], "next_states_found": [{"higher_by_eV": {"HSE06": 0.04}, "net_spin_μB": 0, "structure": "One Si lies 0.28 Å along the normal and 0.38 Å sideways from a site of Sn, with 5 S at 2.18 (×2), 2.29, 2.33 and 2.41 Å. Around a taken site of Sn, S–S has closed from 3.66 to 3.14 Å and S–S has closed from 3.66 to 3.16 Å. A site of S is empty, and around it Sn–Sn is 3.69 Å, against 3.66 Å in the perfect sheet. The two sites are 2.56 Å apart. The sheet bends by 0.3 Å across the cell."}]}, {"charge": -1, "method": "HSE06", "net_spin_μB": 1, "structure": "One Si lies 0.80 Å along the normal and 0.46 Å sideways from a site of Sn, with 4 S at 2.12, 2.15 (×2) and 2.20 Å. From it, that site's other neighbours are 1 S at 3.56 Å. A site of S is empty, and around it Sn–Sn is 3.35 Å, against 3.66 Å in the perfect sheet. The two sites are 2.57 Å apart. Of the host's atoms, these have drawn apart: S–Sn from 2.56 to 3.12 Å. The sheet bends by 0.2 Å across the cell.", "largest_moments_μB": ["Sn 0.29", "S 0.15", "S 0.14", "S 0.11", "S 0.10"], "Bader_charges_e": ["Si +2.64"], "one_electron_levels_in_the_gap_eV": {"HSE06": ["0.12: up, filled, 92% on S, 8% on Sn", "0.29: up, filled, 93% on S, 6% on Sn", "1.00: up, filled, 68% on S, 32% on Sn", "1.65: up, filled, 63% on S, 36% on Sn", "0.19: down, filled, 92% on S, 8% on Sn", "0.30: down, filled, 94% on S, 6% on Sn", "1.10: down, filled, 67% on S, 33% on Sn", "2.41: down, empty, 64% on S, 36% on Sn"], "r²SCAN+rVV10 with spin–orbit coupling": ["0.13: filled", "0.18: filled", "0.38 (×2): filled", "0.94: filled", "1.02: filled", "1.51: filled", "1.84: empty"]}, "charge_correction_eV": 0.58, "nearest_atoms": ["Si 0.19 -1.19 -0.86", "S 1.26 -1.73 0.99", "S -1.64 -0.12 -1.20", "S 1.68 -0.10 -1.90", "S -0.23 -3.15 -1.64", "Sn 1.45 2.22 0.18", "Sn -1.89 2.36 0.00", "S -2.10 -2.17 1.68", "Sn 1.62 -4.12 -0.15", "Sn 3.46 -0.88 -0.22", "Sn -3.73 -1.01 0.28", "S -3.78 1.16 1.55", "Sn -2.08 -4.08 0.17", "S -2.00 4.49 1.52", "S 1.61 4.51 1.52", "S 3.61 1.01 1.42", "S -0.26 3.54 -1.59", "S 3.48 -3.08 -1.55"], "next_states_found": [{"higher_by_eV": {"HSE06": 0.14}, "net_spin_μB": 1, "structure": "One Si lies 0.36 Å along the normal and 0.38 Å sideways from a site of Sn, with 5 S at 2.18, 2.20, 2.28, 2.33 and 2.36 Å. Around a taken site of Sn, S–S has closed from 3.66 to 3.12 Å and S–S has closed from 3.66 to 3.15 Å. A site of S is empty, and around it Sn–Sn is 3.35 Å, against 3.66 Å in the perfect sheet. The two sites are 2.56 Å apart. The sheet bends by 0.2 Å across the cell."}]}, {"charge": -2, "method": "HSE06", "net_spin_μB": 0, "structure": "One Si lies 0.84 Å along the normal and 0.44 Å sideways from a site of Sn, with 4 S at 2.12 (×2), 2.16 and 2.21 Å. From it, that site's other neighbours are 1 S at 3.59 Å. A site of S is empty, and around it Sn–Sn is 3.22 Å, against 3.66 Å in the perfect sheet. The two sites are 2.56 Å apart. Of the host's atoms, these have drawn apart: S–Sn from 2.56 to 3.15 Å. The sheet bends by 0.3 Å across the cell.", "Bader_charges_e": ["Si +2.64"], "one_electron_levels_in_the_gap_eV": {"HSE06": ["0.16: filled, 92% on S, 8% on Sn", "0.33: filled, 93% on S, 7% on Sn", "0.37: filled, 92% on S, 7% on Sn", "1.12: filled, 69% on S, 30% on Sn", "1.54: filled, 63% on S, 36% on Sn"], "r²SCAN+rVV10 with spin–orbit coupling": ["0.15 (×2): filled", "0.35 (×2): filled", "0.42 (×2): filled", "1.04 (×2): filled", "1.48 (×2): filled"]}, "charge_correction_eV": 2.36, "nearest_atoms": ["Si 0.17 -1.20 -0.87", "S 1.28 -1.72 0.96", "S -1.64 -0.13 -1.15", "S 1.67 -0.18 -1.97", "S -0.23 -3.18 -1.63", "Sn -1.74 2.31 0.47", "Sn 1.44 2.27 0.00", "S -2.08 -2.19 1.74", "Sn 1.64 -4.10 -0.15", "Sn 3.46 -0.86 -0.28", "Sn -3.69 -0.98 0.34", "Sn -2.06 -4.07 0.19", "S 1.65 4.49 1.50", "S -3.94 1.04 1.79", "S -0.29 3.60 -1.51", "S 3.66 1.00 1.36", "S 3.49 -3.09 -1.58", "S -1.97 4.72 1.72"]}], "lowest_neutral_shapes_of_the_search": [{"method": "r²SCAN+rVV10, roughly, in the small cell", "above_the_lowest_eV": 0.0, "net_spin_μB": 0, "structure": "One Si lies 0.77 Å along the normal and 0.49 Å sideways from a site of Sn, with 4 S at 2.11, 2.15 and 2.19 (×2) Å. From it, that site's other neighbours are 1 S at 3.54 Å. A site of S is empty, and around it Sn–Sn is 3.56 Å, against 3.66 Å in the perfect sheet. The two sites are 2.57 Å apart. Of the host's atoms, these have drawn apart: S–Sn from 2.57 to 3.08 Å. The sheet bends by 0.2 Å across the cell."}, {"method": "r²SCAN+rVV10, roughly, in the small cell", "above_the_lowest_eV": 0.04, "net_spin_μB": 0, "structure": "One Si lies 0.30 Å along the normal and 0.35 Å sideways from a site of Sn, with 5 S at 2.18, 2.21, 2.33 (×2) and 2.36 Å. Around a taken site of Sn, S–S has closed from 3.66 to 3.14 Å and S–S has closed from 3.66 to 3.17 Å. A site of S is empty, and around it Sn–Sn is 3.61 Å, against 3.66 Å in the perfect sheet. The two sites are 2.57 Å apart. The sheet bends by 0.2 Å across the cell."}, {"method": "r²SCAN+rVV10, roughly, in the small cell", "above_the_lowest_eV": 1.65, "net_spin_μB": 0, "structure": "One Si lies 1.02 Å along the normal and 1.34 Å sideways from a site of Sn, with 4 S at 2.06, 2.12, 2.18 and 2.22 Å and 1 Sn at 2.96 Å. From it, that site's other neighbours are 2 S at 3.80 and 3.92 Å. A site of S is empty, and around it Sn–Sn is 4.11 Å, against 3.66 Å in the perfect sheet. The two sites are 2.57 Å apart. Of the host's atoms, these have drawn apart: S–Sn from 2.57 to 3.10 Å and S–Sn from 2.57 to 3.67 Å."}], "run_times": ["r²SCAN+rVV10 single point in our DFT code (36 atoms): 12 s on 4 vCPUs (AMD EPYC).", "r²SCAN+rVV10 rough relaxations of the search, up to eight in turn, in our DFT code, 14 runs (35 atoms): 60 to 735 s each on 4 vCPUs (AMD EPYC 9755).", "relaxations with a learned potential, and not DFT (35 atoms): 7 s on one shared H100.", "r²SCAN+rVV10 single point in our DFT code, 7 runs (107 to 108 atoms): 27 to 146 s each on 16 vCPUs (AMD EPYC, AMD EPYC 9755).", "r²SCAN+rVV10 relaxation in our DFT code, 13 runs (107 atoms): 105 to 307 s each on 16 vCPUs (AMD EPYC 9755, Intel Xeon 6975P-C, Intel Xeon Platinum 8488C).", "HSE06 single point in our DFT code (108 atoms): 14 s on one H100.", "HSE06 relaxation in our DFT code, 17 runs (107 atoms): 12 to 23 s each on one H100.", "HSE06 search for a lower electronic state in our DFT code, 7 runs (107 atoms): 24 to 34 s each on one H100.", "r²SCAN+rVV10 search for a lower electronic state in our DFT code, 8 runs (107 atoms): 168 to 274 s each on 16 vCPUs (AMD EPYC 9755).", "screened hybrid single point in our DFT code (108 atoms): 26 s on one H200.", "screened hybrid single point with a search for a lower electronic state in our DFT code, 5 runs (107 atoms): 33 to 72 s each on one H100.", "rev-vdW-DF2 single point in our DFT code (108 atoms): 23 s on 16 vCPUs (AMD EPYC).", "rev-vdW-DF2 relaxation with a search for a lower electronic state in our DFT code, 5 runs (107 atoms): 118 to 266 s each on 16 vCPUs (AMD EPYC 9755).", "r²SCAN+rVV10 spin–orbit single point in our DFT code (108 atoms): 13 s on one H200.", "r²SCAN+rVV10 spin–orbit single point with a search for a lower electronic state in our DFT code, 5 runs (107 atoms): 11 to 31 s each on one H100.", "r²SCAN+rVV10 single point in our DFT code (192 atoms): 11 s on one H200.", "r²SCAN+rVV10 relaxation in our DFT code, 5 runs (191 atoms): 14 to 27 s each on one H100."]}